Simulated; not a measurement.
{"formula": "KPrSiS4", "space_group": "P2_1", "property": "band gap under pressure", "method": {"name": "r²SCAN+rVV10, from cells of slightly less and more volume with the shape and atoms relaxed, at 0 K", "program": "our DFT code", "known_error": "In our tests of r²SCAN on nine mostly stiff crystals without moments, the gap's dE/d ln V was on average 1.0 eV from the measured one and its dE/dP 7 meV per GPa, though a soft crystal's error per GPa can be many times that; none of those tests used our PAW files with 4f in the core."}, "notes": ["With 4f held in the core, the band edges are those of the other electrons, and the real crystal may have a 4f level between them.", "The remaining notes are on the crystal's structure and ground state.", "Pr is calculated as trivalent, with its 4f electrons held in the core, so their moment and levels are left out. Its PAW file is pslibrary's, regenerated with an added f projector that was set by agreement with VASP.", "The gap in r²SCAN+rVV10 is usually too narrow, but the 4f levels that are left out, above all Pr's and Tb's, can really lie inside a wide gap, and make the real one narrower still."], "caution": "Some of these results are doubtful; see the notes after them.", "values": {"gap_slope_with_pressure_meV_per_GPa": null, "gap_slope_with_log_volume_eV": null, "least_direct_gap_slope_with_log_volume_eV": 2.85, "hydrostatic_bulk_modulus_GPa": 26.0}, "structure": {"cell": {"a": 6.523, "b": 6.617, "c": 8.574, "beta": 107.72}, "sites": [["K", "2a", 0.2223, 0, 0.4324], ["Pr", "2a", 0.2706, 0.0132, 0.9487], ["Si", "2a", 0.2864, 0.4885, 0.1879], ["S", "2a", 0.0917, 0.4878, 0.3423], ["S", "2a", 0.1018, 0.456, 0.9367], ["S", "2a", 0.4834, 0.7506, 0.2221], ["S", "2a", 0.4847, 0.75, 0.7655]], "relaxed_in": "r²SCAN+rVV10", "starting_structure": "a calculated one from the Open Quantum Materials Database"}, "ground_state": {"method": "r²SCAN+rVV10", "program": "our DFT code", "energy_above_hull_meV_per_atom": 0, "band_gap_eV": 2.94, "magnetic_order_without_4f_moments": "none"}, "notes_on_the_results": {"notes": ["With 2% less and more volume (steps of 0.02 in ln V), and the shape and atoms relaxed, the pressure changes by +0.55 and −0.49 GPa, which is a bulk modulus of 26.0 GPa. Each 1% of volume changes a by 0.24%, b by 0.31% and c by 0.39%, and the angles too.", "The r²SCAN+rVV10 gap changes by −61 meV when squeezed and by +49 meV when stretched. Those make no single slope, as the top of the valence bands moves to another k-point when stretched. The squeezed side alone gives a dE/d ln V of 3.04 eV and the stretched side 2.45, and neither counts as a result.", "The least direct gap changes by −60 meV when squeezed and by +55 meV when stretched, so its dE/d ln V is 2.85 eV and its dE/dP is −109.8 meV per GPa."]}, "run_times": {"this_property": ["Our DFT code, r²SCAN+rVV10 relaxation in a fixed cell, 7 runs (14 atoms, 120 k-points): from 22 s (3 steps) to 46 s (6 steps) on 16 vCPUs (AMD EPYC), summing to 3.9 min.", "Our DFT code, r²SCAN+rVV10 single point with band energies, 3 runs (14 atoms, bands at 51 k-points): from 10 s to 14 s (both of those: 24 k-points) on 16 vCPUs (AMD EPYC), summing to 36 s.", "Together these used 71 vCPU-minutes."]}}